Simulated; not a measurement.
{"formula": "CaF2", "space_group": "Fm-3m", "property": "sound speeds, the Debye temperature, and rough estimates of the thermal conductivity", "method": {"name": "Christoffel's equation for sound, starting from the crystal as relaxed in LAK", "program": "VASP 6.6.1", "run_in": "LAK", "by_quantity": ["Debye temperature, longitudinal speed of sound, transverse speed of sound: LAK, from the elastic constants"], "in_general": "The elastic constants, from strained cells in the ground state's own method, give the speeds and the Debye temperature. Cahill's model gives the conductivity of a glass, and Slack's formula a rough one for the crystal, with no scattering calculated and the anharmonicity guessed from Poisson's ratio. In our test on 51 measured crystals, with r²SCAN's elastic constants, Slack's was typically off by a factor of 2.6, either way. The ground state's own program gives the stresses. Our own scripts fit the elastic constants to them, and apply the published formulas."}, "structure": {"cell": {"a": 5.446}, "sites": [["Ca", "4a", 0, 0, 0], ["F", "8c", 0.25, 0.25, 0.25]], "relaxed_in": "LAK", "starting_structure": "a measured one from the Crystallography Open Database"}, "values": {"longitudinal_sound_speed_of_a_polycrystal_in_km/s": 6.95, "shear_sound_speed_of_a_polycrystal_in_km/s": 3.77, "Debye_mean_of_the_sound_speeds_in_km/s": 4.19, "highest_sound_speed_in_any_direction_in_km/s": 7.4, "lowest_sound_speed_in_any_direction_in_km/s": 3.42, "acoustic_impedance_of_a_polycrystal_in_MRayl": 22.3, "Debye_temperature_from_the_elastic_constants_in_K": 524, "least_lattice_thermal_conductivity_at_300_K_by_Cahill's_model_in_W/(m_K)": 1.17, "lattice_thermal_conductivity_at_300_K_by_Slack's_formula_in_W/(m_K)": 15.0}, "notes_on_the_results": {"notes": ["Sound, from the elastic constants by VASP's LAK: in a polycrystal 6.95 km/s lengthwise and 3.77 in shear, from a bulk modulus of 94.3 GPa, a shear modulus of 45.7 GPa and a density of 3.21 g/cm³. Its acoustic impedance is 22.3 MRayl.", "The three waves' speeds in km/s are 7.40, 3.42 and 3.42 along a. Over all directions they range from 3.42 to 7.40.", "Debye temperature: 524 K, from a mean speed of 4.19 km/s, which is over the single crystal's directions and weights the slowest waves most.", "Cahill's model gives 1.17 W/(m K) at 300 K for the conductivity that its lattice would have as a glass, which is roughly the least that it could have.", "Slack's formula gives 15 W/(m K) at 300 K, for 3 atoms in the primitive cell and a Grüneisen parameter of 1.72, which is only guessed from Poisson's ratio, 0.29. No scattering of phonons was calculated."]}, "run_times": {"this_calculation": ["The learned potential PET-OMat, finite-difference Hessian to precondition DFT's relaxation, 2 runs (3 atoms): 9 s each on 4 vCPUs (AMD EPYC).", "VASP, LAK relaxation in a fixed cell for the elastic constants, 2 runs (3 atoms, 432 k-points, 2 steps): 42 to 47 s each on 4 vCPUs (AMD EPYC).", "Together these used 7.1 vCPU-minutes."]}}